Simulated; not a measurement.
{"formula": "TlMnBr4", "space_group": "P-1", "property": "orbital make-up of the electronic states", "method": {"name": "r²SCAN+U+rVV10 (U = 1.7 eV on Mn), with Löwdin's projections of the states", "program": "our DFT code", "known_error": "In our tests on eleven compounds of Cr to Ni, VASP's U, which acts on other orbitals than our DFT code's, gave the d states 1 to 9 points more of the valence edge, in one made the lowest empty state another band's, and moved the d states' centre up by up to 0.4 eV and the anion's p down by up to 0.6 in the five where those were compared, while another choice of orbitals often changes a share by 10 to 60% of itself."}, "notes": ["Our DFT code projects the states on free atoms' orbitals, made orthogonal by Löwdin's method, and our own script averages over energy, so counts and shares are approximate.", "A shell's centre is the mean energy of the middle 80% of its filled states, over all its element's atoms, and its marks are the means around their 10% and 90% points. Its count includes its share of the bonds, so a formally empty shell has one too.", "Energies are from the valence-band top, and states are counted down to −12 eV, or −17 for Tl 6s, Tl 6p and Br 4p. A shell may have gaps between its marks, so its centre is a mean and needn't be a level. Weight in a distant band can pull a mark far out, and the centre too.", "The U lowers the filled states of the shell that it acts on and raises the empty ones, so these figures depend on its size.", "The shares of the highest filled and the lowest empty state are means over any states that are degenerate with them. Those within 0.3 eV can differ, since a flatter band nearby can outweigh that state.", "The rest of the states lies in shells that aren't named, such as most elements' outer s, or in no orbital, as between the atoms. Most metals' empty p shells aren't projected on, so their neighbours' counts and shares take in part of that weight.", "These states are calculated without spin–orbit coupling, which would split Br 4p and Tl 6p.", "The remaining notes are on the crystal's structure and ground state.", "In our tests on five chlorides and bromides, the gap in r²SCAN with a U was up to 1.5 eV too narrow.", "r²SCAN+U+rVV10 can choose the wrong magnetic order, or give one to a crystal that really has none."], "caution": "The crystal's structure or ground state is in some doubt; see the notes after the results.", "values": {"filled_shells": {"Tl 6s": {"electrons_per_atom": 1.9, "centre_eV": -3.58, "lower_mark_eV": -5.0, "upper_mark_eV": -0.4}, "Tl 6p": {"electrons_per_atom": 0.8, "centre_eV": null, "lower_mark_eV": null, "upper_mark_eV": -1.0}, "Mn 3d": {"electrons_per_atom": 5.2, "centre_eV": -3.94, "lower_mark_eV": -4.7, "upper_mark_eV": -1.8}, "Br 4p": {"electrons_per_atom": 5.4, "centre_eV": -1.91, "lower_mark_eV": -4.0, "upper_mark_eV": -0.5}}, "shares_within_0.3_eV_of_the_valence_band_top_percent": {"Br 4p": 82, "Tl 6s": 14, "Mn 3d": 2, "the rest": 1}, "shares_within_0.3_eV_of_the_conduction_band_bottom_percent": {"Br 4p": 69, "Mn 3d": 28, "Tl 6p": 1, "the rest": 2}, "shares_of_the_highest_filled_state_percent": {"Br 4p": 81, "Tl 6s": 18, "the rest": 1}, "shares_of_the_lowest_empty_state_percent": {"Br 4p": 65, "Mn 3d": 31, "Tl 6p": 2, "the rest": 3}}, "structure": {"cell": {"a": 3.959, "b": 6.2, "c": 8.161, "alpha": 110.97, "beta": 90.32, "gamma": 102.14}, "sites": [["Tl", "1a", 0, 0, 0], ["Mn", "1f", 0.5, 0, 0.5], ["Br", "2i", 0.1449, 0.2437, 0.4269], ["Br", "2i", 0.3988, 0.7151, 0.1904]], "relaxed_in": "r²SCAN+U+rVV10 (U = 1.7 eV on Mn)", "starting_structure": "a calculated one from the Alexandria database"}, "ground_state": {"method": "r²SCAN+U+rVV10", "program": "our DFT code", "energy_above_hull_meV_per_atom": 120, "magnetic_order": "antiferromagnetic"}, "notes_on_the_results": {"notes": ["Part of Tl 6p lies far down, among the s bands, which pull its lower mark down to −14.3 eV, and can pull its centre too, which comes out at −4.39 eV, so neither is given as a value.", "The remaining notes are on the crystal's structure and ground state.", "The electrons with a U may settle in several states, and this is the lowest that a search found in this cell."]}, "run_times": {"this_property": ["Our DFT code, r²SCAN+U+rVV10 single point with density of states (12 atoms, 80 k-points, 640-point k-mesh for the density of states, spin-polarised): 94 s on 16 vCPUs (Intel Xeon)."]}}